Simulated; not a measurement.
{"formula": "Sc3Si5", "space_group": "P-62m", "property": "electron–phonon coupling and superconductivity", "method": {"name": "Harmonic phonons and their coupling to the electrons by linear response in r²SCAN, without spin–orbit coupling, and then the isotropic Eliashberg equations, with an assumed μ* of 0.13, the conventional value (arXiv:cond-mat/9604124), which we take at the phonons' root mean square energy", "program": "dft", "known_error": "In our tests on 39 superconductors it gave 0.3 to 5.5 times the measured transition temperature, and typically 1.3 times, on 20 its λ was typically 1.5 times the value inferred from experiment, and a few metals that hardly superconduct, or don't, got transitions of up to 12 K."}, "notes": ["The mesh of phonons stands for a supercell 12 Å wide. The electrons' smearing of 0.4 eV, with which the phonons were calculated, can hide a weak charge-density wave. For the sums over the Fermi surface, the phonons and their coupling were interpolated onto a much denser mesh.", "Our own script gets the gap at 0 K, which is Δ and not 2Δ, from the isotropic transition by Mitrović's fit, the coherence length from that gap, and the penetration depth from λ and the plasma energy, as means over directions for a crystal without defects."], "caution": "Some of these results are doubtful; see the notes after them.", "values": {"electron_phonon_coupling_lambda": 0.51, "lambda_by_the_element_that_moves": {"Sc": 0.21, "Si": 0.31}, "three_lowest_branches_share_of_lambda_percent": 30, "most_strongly_coupled_share_of_the_zone_that_gives_half_of_lambda_percent": 42, "superconducting_temperature_K": 2.0, "superconducting_temperature_at_other_mu_star_K": {"0.10": 3.4, "0.16": 1.1}, "superconducting_temperature_anisotropic_K": 2.4, "superconducting_temperature_by_mcmillans_formula_K": 2.3, "superconducting_temperature_by_allen_and_dynes_formula_K": 2.3, "superconducting_gap_meV": 0.31, "gap_spread_percent": 55, "london_penetration_depth_nm": 70, "coherence_length_nm": 190, "sommerfeld_coefficient_with_phonon_enhancement_mJ_per_K2_per_mol_of_formula_units": 12, "states_of_both_spins_at_fermi_level_per_eV_per_atom": 0.43, "plasma_energy_eV": 3.5, "root_mean_square_fermi_speed_1e6_m_per_s": 0.42, "coupling_weighted_logarithmic_mean_phonon_energy_meV": 24, "coupling_weighted_root_mean_square_phonon_energy_meV": 28, "lambda_times_mean_square_phonon_energy_meV2": 400, "phonon_energy_below_which_half_of_lambda_lies_meV": 23, "highest_phonon_energy_meV": 53}, "structure": {"cell": {"a": 6.302, "c": 3.884}, "sites": [["Sc", "3f", 0.3595, 0, 0], ["Si", "2d", "1/3", "2/3", 0.5], ["Si", "3g", 0.7475, 0, 0.5]], "relaxed_in": "r²SCAN", "starting_structure": "a calculated one, made by putting other elements into a structure from the Materials Project or the Crystallography Open Database and relaxing it with the learned potential PET-OMat"}, "ground_state": {"method": "r²SCAN", "program": "dft", "energy_above_hull_meV_per_atom": 26, "magnetic_order": "none"}, "notes_on_the_results": {"notes": ["The density of states is averaged over much less than 0.1 eV, and a mean over that range differs from it.", "The anisotropic transition temperature is from equations that let the gap vary over the Fermi surface, and follow the density of states away from the Fermi level. At a quarter of that temperature, the middle 90% of the states at the Fermi level have gaps of 0.25 to 0.45 meV, a spread of 55% of their mean.", "With an eighth of the points on the mesh for the Fermi surface, λ comes out within 1%, and the transition within 0.1 K. The full mesh's density of states is within 3% of the converged one. The phonons' own mesh wasn't refined. At q = (0, 0, 0.5) and q = (0.5, 0, 0.5) in the reciprocal axes of the cell that is given, where a distortion would double the primitive cell, the phonons are merely interpolated, so an instability there could be missed."]}, "run_times": {"this_property": ["r²SCAN single point, 2 runs (8 atoms): 6 s (96 k-points) and 12 s (832 k-points) on 4 vCPUs.", "r²SCAN relaxation (8 atoms, 360 k-points, 2 steps): 18 s on 4 vCPUs (Intel Xeon Platinum 8488C).", "r²SCAN DFPT electron–phonon coupling with its ground state, Boltzmann resistivity and Eliashberg equations (8 atoms, 324 k-points, 12-point q-mesh, 12,000-point fine k- and q-mesh): 11 min on 16 vCPUs (AMD EPYC).", "Together these used 2.9 vCPU-hours."]}}